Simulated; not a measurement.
{"title": "On amorphous AlOF, one Al atom takes 1 TMEDA", "sort": "ligand addition", "process": "A model of a step in thermal atomic layer etching. Materials and reagents are varied systematically, so this pair needn't be a known or workable etch.", "surface": "amorphous AlOF. The reacting atom is one of the top Al atoms, chosen for its bonds to F. As prepared it has 4 F and 2 O as neighbours, of which 1 F is terminal. But the starting surface here is a rebuilt form that a search found, 0.21 eV below the prepared one in r²SCAN+rVV10, in which the Al atom has 4 F and 2 O as neighbours. An O and an F have also traded sites about 5 Å from that atom, which gives 0.05 eV of that gain.", "notation": "Each energy is that of its equation's right side less the left, so it's negative where energy is released. What isn't in square brackets is a gas. TMEDA is tetramethylethylenediamine.", "series": [{"series": "On fluorides and fluorinated surfaces, a metal atom takes 1 TMEDA", "what_changes": "the surface", "here": "amorphous AlOF"}, {"series": "On amorphous AlOF, one Al atom takes 1 of a neutral base", "what_changes": "the ligand", "here": "TMEDA"}], "method": {"slab": "The slab is the lowest of 16 melts that were quenched within about 25 ps by the learned potential PET-MAD with D3(BJ). Both its sides were relaxed in r²SCAN+rVV10 before its lowest atoms were held. For this record DFT relaxed all but the 50 held atoms of the slab's 108 (Al₃₆O₃₆F₃₆), in a periodic cell of 11.80 by 11.80 Å at 90° (1.39 nm²) that is 30 Å high.", "dft": "Plane-wave PAW DFT in our DFT code, with a cutoff of 570 eV (around which the plane waves fade out), the Γ point alone, Gaussian smearing of 0.02 eV and a dipole correction. Each gas is one molecule in a box, at the same cutoff. Structures were converged on r²SCAN+rVV10's own forces, to 0.03 eV/Å unless a doubt says otherwise, by our optimiser, in which a learned potential only chooses the next point. Each energy is then a single point with a search for lower electronic states, magnetic ones included. The values in HSE06-D3(BJ), rev-vdW-DF2, RPBE and ωB97M-V are such single points on r²SCAN+rVV10's structures, and not those methods' own minima or saddles. RPBE has no dispersion term, so can put a state that dispersion binds, as it does a large adsorbed molecule, far too high.", "search": "Each changed surface was searched with the potential PET-MAD-S 1.6, learned from r²SCAN without spin, with D3(BJ) added, in 432 to 672 relaxations from random starts, short hot dynamics, ligands placed anew and hops of anions. Only forms in which every ligand is whole and bonded to the reacting atom, and no other metal atom has moved by over 1.6 Å, were counted. Those counts include a deeper search, from new starts and with more moves of anions, for the starting surface, the surface with 1 TMEDA on its Al atom and the surface without its Al atom and 3 F. The prepared surface stays the start unless DFT puts another form over 0.1 eV lower. A further search began from a form of the state before that DFT had relaxed. The vacancy was also searched without the limit on moves. More starts were then made from these states' forms and their relatives' (with other ligands, or more or fewer, on this slab or a like one), and most were first relaxed and ranked with a second learned potential. Such a start led DFT to the given form of [the starting surface], [the surface without its Al atom and 3 F] and [the surface without its Al atom and 3 F, with its other metal atoms free to change sites]. This record's counts and times leave out that ranking, and the starts that weren't kept. Molecules' shapes and spins were searched with the learned potential OrbMol-v2. DFT relaxed the lowest one or few of each, and its own lowest is given. A lower form may exist."}, "known_errors": ["This sort of step hasn't been checked against measurements on surfaces.", "A search with twice the effort and another seed led DFT to a form of one of the changed surfaces over 0.1 eV lower in 11 of 46 repeated cases (by up to 1.33 eV). Those repeats were made without any deeper search. On halides, slabs with 1.5 to 2.1 times the atoms changed 12 cases' energies by 0.076 eV on average (2.1% of their mean size), and by at most 0.22. VASP, on the same structures and where it found the same total moments, changed 26 cases' energies by 0.035 eV on average (1.3% of their mean size), and by at most 0.18. A finer k-mesh changed 24 cases' energies by 0.007 eV on average (0.2% of their mean size), and by at most 0.08.", "With two or more ligands on the atom, one search alone can miss a far lower form. ", "Molecules and crystals passed our check of the changes between like cases, against measured or tabulated enthalpies, which include the vibrations that these energies lack. r²SCAN+rVV10's mean errors, with their shares of the enthalpies' mean size, were 0.17 eV (5%) for 19 sublimations of halides, 0.10 eV (9%) for 13 gaseous dimers and adducts, 0.31 eV (33%) for 9 gas reactions that each exchange two to four F for Cl (half of it from InF₃ alone) and 0.33 eV (35%) for 4 reactions that form gaseous acetylacetonates. In the first two groups its values mostly lie above the enthalpies. On r²SCAN+rVV10's structures the four shares were 4, 8, 50 and 52% in HSE06-D3(BJ); 11, 10, 39 and 46% in rev-vdW-DF2; 43, 42, 41 and 53% in RPBE; 4, 5, 35 and 24% in ωB97M-V.", "Energies are electronic ones, extrapolated to no smearing, with no zero-point, thermal or entropy terms and no spin–orbit coupling. They hold for this slab and coverage, and the slab's size wasn't varied for this case.", "These are differences between minima. No barrier was calculated, nor any decomposition of the ligands, and each gas is the one written molecule, though some would condense or form larger ones."], "doubts": ["An amorphous surface has many unlike sites, and this is one site of one small model."], "values": [{"quantity": "energy to take up the last ligand", "definition": "[the starting surface] + TMEDA → [the surface with 1 TMEDA on its Al atom]", "eV": {"r²SCAN+rVV10": -1.6, "HSE06-D3(BJ)": -1.41, "rev-vdW-DF2": -1.34, "RPBE": 0.53, "ωB97M-V": -1.69}, "agreement": "The 4 methods with dispersion agree on the sign, and span 0.35 eV, or 22% of r²SCAN+rVV10's value. RPBE, without dispersion, has the opposite sign to r²SCAN+rVV10."}, {"quantity": "energy for the atom to leave with its ligands", "definition": "[the surface with 1 TMEDA on its Al atom] → [the surface without its Al atom and 3 F] + AlF₃(TMEDA)", "eV": {"r²SCAN+rVV10": 4.86, "HSE06-D3(BJ)": 4.53, "rev-vdW-DF2": 3.94, "RPBE": 0.94, "ωB97M-V": 4.86}, "agreement": "The 4 methods with dispersion agree on the sign, and span 0.92 eV, or 19% of r²SCAN+rVV10's value. RPBE, without dispersion, has the same sign as r²SCAN+rVV10."}, {"quantity": "energy for the atom to leave as its plain halide", "definition": "[the starting surface] → [the surface without its Al atom and 3 F] + AlF₃", "eV": {"r²SCAN+rVV10": 5.57, "HSE06-D3(BJ)": 5.24, "rev-vdW-DF2": 4.59, "RPBE": 2.79, "ωB97M-V": 5.41}, "agreement": "The 4 methods with dispersion agree on the sign, and span 0.98 eV, or 18% of r²SCAN+rVV10's value. RPBE, without dispersion, has the same sign as r²SCAN+rVV10."}, {"quantity": "energy of the whole removal from this site", "definition": "[the starting surface] + TMEDA → [the surface without its Al atom and 3 F] + AlF₃(TMEDA)", "eV": {"r²SCAN+rVV10": 3.26, "HSE06-D3(BJ)": 3.12, "rev-vdW-DF2": 2.6, "RPBE": 1.47, "ωB97M-V": 3.17}, "agreement": "The 4 methods with dispersion agree on the sign, and span 0.66 eV, or 20% of r²SCAN+rVV10's value. RPBE, without dispersion, has the same sign as r²SCAN+rVV10."}, {"quantity": "energy of the vacancy's healing", "definition": "[the surface without its Al atom and 3 F] → [the surface without its Al atom and 3 F, with its other metal atoms free to change sites]", "eV": {"HSE06-D3(BJ)": -0.72, "rev-vdW-DF2": -0.57, "RPBE": -0.14, "ωB97M-V": -0.73}}], "notes": ["In the search for the surface with 1 TMEDA on its Al atom, the learned potential met a form 1.19 eV below its own lowest, in which a ligand was no longer bonded to the reacting atom, and which DFT didn't calculate. That form was passed over, so the state may be metastable.", "With 1 TMEDA, 1 of the surface's own O has changed site. That state's energy includes this, on which the methods can differ much.", "Around the vacancy, 1 of the surface's own O has changed site. That state's energy includes this, on which the methods can differ much.", "The energies of leaving and removal are to the vacancy at the atom's own site. Adding the energy of healing gives them once its neighbours have moved."], "states": {"about": "All of these are r²SCAN+rVV10's, unless a key names another method. An atom's number is its place in the cell, and a bonded neighbour is any atom within about 1.3 times the sum of the covalent radii. A slab's gap and edges are those of the whole thin slab at its k-points, surface states and underside included, so they aren't the material's own. Where a molecule has no bound empty level, its LUMO is a state of its box. The dipole is the whole cell's, and is positive where its positive end is on top. Numbers differ from state to state. Positions are those of the reacting atom, its ligands and their bonded neighbours, or of the atoms around a vacancy, with the vacuum along +z.", "each": [{"state": "the starting surface", "formula": "Al₃₆O₃₆F₃₆", "other_starts_relaxed_by_dft_lie_higher_by_eV": [0.05, 0.17, 0.21], "bonded_neighbours_Å": {"Al1": "F51 1.67, F59 1.93, F38 1.97, F57 2.10, O92 1.83, O83 1.92"}, "bonds_that_tie_it_to_the_surface_Å": {"Al1": [1.83, 1.92, 1.93, 1.97, 2.1]}, "bader_charges_e": {"Al1": 2.63}, "gap_eV": {"r²SCAN+rVV10": 4.72, "HSE06-D3(BJ)": 5.81}, "band_edges_from_the_vacuum_eV": {"r²SCAN+rVV10": {"highest_filled": -8.17, "lowest_empty": -3.46}, "HSE06-D3(BJ)": {"highest_filled": -9.03, "lowest_empty": -3.23}}, "dipole_e_Å": -0.18, "positions_Å": "Al1 8.30 4.44 13.32; F38 10.25 4.76 13.24; F51 8.59 3.05 14.20; F57 8.59 6.01 14.68; F59 6.50 4.71 13.95; O83 7.48 3.70 11.75; O92 8.21 5.95 12.31"}, {"state": "the surface with 1 TMEDA on its Al atom", "formula": "Al₃₆C₆H₁₆N₂O₃₆F₃₆", "other_starts_relaxed_by_dft_lie_higher_by_eV": [0.11, 1.42], "bonded_neighbours_Å": {"Al1": "F51 1.76, F59 1.85, F38 1.93, O92 1.87, O83 1.88, N109 2.19"}, "bonds_that_tie_it_to_the_surface_Å": {"Al1": [1.76, 1.85, 1.87, 1.88, 1.93]}, "ligands'_bonds_to_metal_atoms_Å": ["TMEDA: N109–Al1 2.19, N114–Al21 2.16"], "rise_from_its_starting_place_Å": -0.05, "bader_charges_e": {"Al1": 2.62, "N109": -1.12, "N114": -1.13, "sum over the ligands": 0.1}, "gap_eV": {"r²SCAN+rVV10": 4.57, "HSE06-D3(BJ)": 5.68}, "band_edges_from_the_vacuum_eV": {"r²SCAN+rVV10": {"highest_filled": -6.68, "lowest_empty": -2.11}, "HSE06-D3(BJ)": {"highest_filled": -7.51, "lowest_empty": -1.83}}, "dipole_e_Å": 0.93, "positions_Å": "Al1 8.32 4.28 13.27; Al21 5.39 5.87 13.75; F38 10.23 4.55 13.07; F51 8.51 2.60 13.73; F59 6.58 4.54 13.84; O83 7.54 3.73 11.65; O92 8.30 6.00 12.54; N109 8.84 4.78 15.34; C110 9.39 6.14 15.49; C111 9.92 3.83 15.77; C112 7.75 4.56 16.36; C113 6.63 5.57 16.56; N114 5.32 5.39 15.85; C115 4.84 4.00 16.07; C116 4.37 6.28 16.56; H117 8.62 6.90 15.36; H118 10.21 6.30 14.78; H119 9.78 6.29 16.50; H120 9.51 2.83 15.82; H121 10.27 4.13 16.76; H122 10.75 3.86 15.08; H123 7.38 3.55 16.19; H124 8.27 4.53 17.32; H125 6.39 5.50 17.63; H126 6.94 6.60 16.39; H127 3.80 3.94 15.77; H128 4.91 3.75 17.14; H129 5.42 3.28 15.50; H130 3.39 6.19 16.13; H131 4.70 7.32 16.48; H132 4.34 6.01 17.62"}, {"state": "TMEDA", "formula": "C₆H₁₆N₂", "bader_charges_e": {"N6": -1.03}}, {"state": "the surface without its Al atom and 3 F", "formula": "Al₃₅O₃₆F₃₃", "other_starts_relaxed_by_dft_lie_higher_by_eV": [0.07, 0.2, 0.29, 0.48], "bonded_neighbours_Å": {"F53": "Al2 1.87, Al7 2.02, Al22 2.11", "F55": "Al20 1.65", "O79": "Al6 1.68, Al22 1.73", "F37": "Al30 1.81, Al2 2.04", "Al22": "O79 1.73, O78 1.76, O81 1.82, O70 1.88, F53 2.11", "Al2": "O77 1.79, O100 1.83, O98 1.85, F53 1.87, F37 2.04", "Al30": "O94 1.76, O83 1.76, F37 1.81, F41 1.97, F54 2.11", "Al7": "O77 1.74, O97 1.76, O70 1.77, O83 1.82, F53 2.02"}, "gap_eV": {"r²SCAN+rVV10": 4.29, "HSE06-D3(BJ)": 5.41}, "dipole_e_Å": -0.19, "positions_Å": "Al2 20.20 7.27 13.61; Al7 21.09 7.03 10.95; Al22 18.78 5.18 10.91; Al30 23.31 5.81 12.74; F37 21.96 6.26 13.87; F53 20.14 5.91 12.34; F55 18.23 4.63 14.16; O79 19.24 3.65 11.57"}, {"state": "AlF₃(TMEDA)", "formula": "AlC₆H₁₆N₂F₃", "bonded_neighbours_Å": {"Al1": "F4 1.68, F3 1.68, F2 1.70, N10 2.12, N5 2.21"}, "bader_charges_e": {"Al1": 2.59, "F2": -0.89, "F3": -0.89, "F4": -0.89, "N5": -1.13, "N10": -1.16}, "homo_lumo_gap_eV": {"r²SCAN+rVV10": 6.39, "HSE06-D3(BJ)": 6.82}, "positions_Å": "Al1 7.88 9.13 7.67; F2 7.54 10.26 6.46; F3 9.20 8.25 7.08; F4 6.36 8.44 7.88; N5 8.30 8.18 9.62; C6 7.18 8.33 10.56; C7 8.55 6.74 9.42; C8 9.51 8.85 10.11; C9 9.30 10.34 10.05; N10 8.84 10.71 8.69; C11 10.01 11.03 7.83; C12 7.97 11.91 8.75; H13 7.45 7.96 11.56; H14 6.87 9.38 10.64; H15 6.33 7.78 10.17; H16 9.39 6.62 8.74; H17 7.66 6.30 8.97; H18 8.76 6.25 10.37; H19 10.33 8.55 9.46; H20 9.76 8.54 11.14; H21 10.22 10.89 10.30; H22 8.54 10.65 10.77; H23 9.66 11.21 6.82; H24 10.53 11.91 8.23; H25 10.68 10.17 7.81; H26 8.50 12.74 9.22; H27 7.67 12.17 7.74; H28 7.07 11.68 9.33"}, {"state": "AlF₃", "formula": "AlF₃", "bonded_neighbours_Å": {"Al1": "F4 1.63, F3 1.63, F2 1.63"}, "bader_charges_e": {"Al1": 2.6, "F4": -0.87}}, {"state": "the surface without its Al atom and 3 F, with its other metal atoms free to change sites", "formula": "Al₃₅O₃₆F₃₃", "other_starts_relaxed_by_dft_lie_higher_by_eV": [0.17, 0.2, 0.35, 0.63, 0.95, 1.04], "bonded_neighbours_Å": {"Al34": "F50 1.65, O79 1.75, O88 1.78, O98 1.83", "F50": "Al34 1.65", "O88": "Al34 1.78, Al7 1.92, Al2 2.00, Al22 2.03", "O79": "Al34 1.75, Al6 1.76, Al22 1.91", "Al2": "O77 1.76, O98 1.86, O88 2.00, F54 1.80, F37 1.88", "F37": "Al30 1.85, Al2 1.88", "Al20": "F40 1.66, O81 1.78, O86 1.79, O98 1.84", "Al30": "O83 1.74, O94 1.74, F37 1.85, F41 1.93, F55 2.10"}, "gap_eV": {"r²SCAN+rVV10": 4.68, "HSE06-D3(BJ)": 5.76}, "dipole_e_Å": -0.18}]}, "run_times": ["r²SCAN+rVV10 relaxation in our DFT code, with the learned potential PET-MAD choosing the steps, 19 runs (104 to 132 atoms): 40 to 246 s each on 16 vCPUs (AMD EPYC, AMD EPYC 9755, Intel Xeon, Intel Xeon 6975P-C).", "r²SCAN+rVV10 single point in our DFT code, with a search for lower electronic states, 19 runs (104 to 132 atoms): 45 to 262 s each on 16 vCPUs (AMD EPYC, AMD EPYC 9755, Intel Xeon).", "search for low forms with the learned potential PET-MAD and D3(BJ), 9 runs (104 to 132 atoms): 757 to 4,035 s each on 16 vCPUs (AMD EPYC, Intel Xeon).", "search for low forms with the learned potential PET-MAD and D3(BJ) (108 atoms): 3,454 s on 32 vCPUs (AMD EPYC).", "rev-vdW-DF2 single point in our DFT code, with a search for lower electronic states, 4 runs (104 to 132 atoms): 69 to 76 s each on 16 vCPUs (AMD EPYC 9755, Intel Xeon).", "RPBE single point in our DFT code, with a search for lower electronic states, 4 runs (104 to 132 atoms): 40 to 48 s each on 16 vCPUs (AMD EPYC, AMD EPYC 9755).", "HSE06-D3(BJ) single point in our DFT code, with a search for lower electronic states, 4 runs (104 to 132 atoms): 12 to 19 s each on one H100.", "ωB97M-V single point in our DFT code, with a search for lower electronic states, 4 runs (104 to 132 atoms): 28 to 35 s each on one H100.", "search for a molecule's low forms with the learned potential OrbMol-v2, 3 runs (4 to 28 atoms): 21 to 60 s each on 8 vCPUs (AMD EPYC, Intel Xeon).", "r²SCAN+rVV10 relaxation of a molecule in our DFT code, with the learned potential OrbMol-v2 choosing the steps, 3 runs (4 to 28 atoms): 13 to 97 s each on 16 vCPUs (AMD EPYC, Intel Xeon).", "r²SCAN+rVV10 single point of a molecule in our DFT code, with a search for lower electronic states, 2 runs (4 to 24 atoms): 29 to 62 s each on 8 vCPUs (AMD EPYC).", "rev-vdW-DF2 single point of a molecule in our DFT code, with a search for lower electronic states, 2 runs (4 to 24 atoms): 18 to 32 s each on 8 vCPUs (AMD EPYC).", "RPBE single point of a molecule in our DFT code, with a search for lower electronic states, 2 runs (4 to 24 atoms): 10 to 18 s each on 8 vCPUs (AMD EPYC).", "HSE06-D3(BJ) single point of a molecule in our DFT code, with a search for lower electronic states, 2 runs (24 to 28 atoms): 10 to 14 s each on one H200.", "ωB97M-V single point of a molecule in our DFT code, with a search for lower electronic states, 2 runs (24 to 28 atoms): 17 to 26 s each on one H200.", "r²SCAN+rVV10 single point of a molecule in our DFT code, with a search for lower electronic states (28 atoms): 90 s on 16 vCPUs (Intel Xeon).", "rev-vdW-DF2 single point of a molecule in our DFT code, with a search for lower electronic states (28 atoms): 30 s on 16 vCPUs (AMD EPYC).", "RPBE single point of a molecule in our DFT code, with a search for lower electronic states (28 atoms): 31 s on 16 vCPUs (AMD EPYC).", "HSE06-D3(BJ) single point of a molecule in our DFT code, with a search for lower electronic states (4 atoms): 20 s on 8 vCPUs (AMD EPYC).", "ωB97M-V single point of a molecule in our DFT code, with a search for lower electronic states (4 atoms): 63 s on 8 vCPUs (AMD EPYC)."]}